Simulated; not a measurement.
{"formula": "C14H14CdN4S2", "space_group": "P2_1/c", "property": "effective masses", "method": {"name": "r²SCAN+rVV10 without spin–orbit coupling or phonons, as the bare bands' conductivity masses, averaged over each edge's carriers at 300 K", "program": "The DFT code and BoltzTraP2 26.3.1"}, "notes": ["A carrier's mass is the harmonic mean over directions.", "The distance to the next band is the least at one k-point, among the states within 0.1 eV of the edge.", "A density-of-states mass gives the effective density of states at 300 K, and can lie under the conductivity mass where a band isn't parabolic.", "Coordinates of k are in the reciprocal axes of the conventional cell.", "The remaining notes are on the crystal's structure and ground state.", "The gap in r²SCAN+rVV10 is typically 20 to 30% too narrow, by our tests."], "caution": "Some of these results are doubtful; see the notes after them.", "values": {"electron_mass_mₑ": 4.0, "electron_masses_by_direction_mₑ": {"at 6° from the normal to the bc plane": 1.7, "at 6° from c": 9.8, "along b": 13}, "electron_density_of_states_mass_mₑ": 6.1, "effective_density_of_conduction_states_at_300_K_per_cm3": 3.8e+20, "conduction_bottom_at": "near k = (0.42, 0, 0.22)", "distance_to_the_next_conduction_band_eV": 0.0, "hole_mass_mₑ": 18, "hole_masses_by_direction_mₑ": {"at 18° from [101]": 12, "at 4° from [10−1]": 24, "along b": 25}, "hole_density_of_states_mass_mₑ": 13, "effective_density_of_valence_states_at_300_K_per_cm3": 1.2e+21, "valence_top_at": "near k = (0.46, 0.17, −0.37)", "distance_to_the_next_valence_band_eV": 0.0}, "structure": {"cell": {"a": 5.779, "b": 17.145, "c": 8.402, "beta": 109.51}, "sites": [["Cd", "2a", 0, 0, 0], ["C", "4e", 0.0913, 0.1249, 0.2981], ["C", "4e", 0.2051, 0.1774, 0.425], ["C", "4e", 0.458, 0.1733, 0.5067], ["C", "4e", 0.4559, 0.0634, 0.328], ["C", "4e", 0.4524, 0.0915, 0.9075], ["C", "4e", 0.4171, 0.6137, 0.0436], ["C", "4e", 0.4105, 0.73, 0.8584], ["N", "4e", 0.2135, 0.0689, 0.2481], ["N", "4e", 0.3368, 0.5778, 0.5348], ["H", "4e", 0.0978, 0.2223, 0.4587], ["H", "4e", 0.1045, 0.6273, 0.2692], ["H", "4e", 0.2205, 0.6065, 0.9841], ["H", "4e", 0.3591, 0.7022, 0.7342], ["H", "4e", 0.2409, 0.7503, 0.376], ["H", "4e", 0.4752, 0.2195, 0.1417], ["H", "4e", 0.4492, 0.5174, 0.2137], ["S", "4e", 0.1617, 0.112, 0.8261]], "relaxed_in": "r²SCAN+rVV10", "starting_structure": "a measured one from the Crystallography Open Database"}, "ground_state": {"method": "r²SCAN+rVV10", "program": "dft", "energy_above_hull_meV_per_atom": 207, "magnetic_order": "none"}, "notes_on_the_results": {"notes": ["The remaining notes are on the crystal's structure and ground state.", "Its volume ends 8% smaller than in the measured structure from which it began. The calculation leaves out thermal and zero-point expansion."], "on_the_method": {"known_error": "We have no test on bands as narrow as its electrons' and holes', whose masses depend strongly on the functional, and whose real carriers often hop as small polarons."}}, "run_times": {"this_property": ["r²SCAN+rVV10 single point with band energies, 7 runs (70 atoms, 12 k-points): from 10 s (bands at 2 k-points) to 2.5 min (bands at 320 k-points) on 16 vCPUs (AMD EPYC), summing to 8.5 min.", "BoltzTraP2, band interpolation and Boltzmann transport (70 atoms, 14 bands, 450 irreducible k-points): 13 s on 4 vCPUs (AMD EPYC).", "Together these used 2.3 vCPU-hours."]}}